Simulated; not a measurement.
{"formula": "Li2SrHgF8", "space_group": "P-1", "property": "refractive index and optical absorption", "method": {"name": "r²SCAN by independent particles, moved to HSE06's gap, without excitons, local fields, phonons or spin–orbit coupling", "program": "dft", "known_error": "In our tests on 54 crystals with direct gaps over 1.2 eV, it missed the refractive index measured below the gap by 3% on average, while Abbe numbers were about a quarter too high, and absorption near the edge was often only half the measured."}, "notes": ["The onsets share the error of HSE06's gap. In our tests on 150 semiconductors to which it gave 1 to 4 eV, HSE06 missed the measured gap by 0.3 eV on average, and was up to about 1 eV too narrow in ionic ones.", "Coordinates of k are in the reciprocal axes of the conventional cell."], "caution": "Some of these results are doubtful; see the notes after them.", "values": {"refractive_index_at_long_wavelengths": 1.89, "electronic_permittivity": 3.7, "refractive_index_at_589_nm": 2.41, "refractive_index_at_589_nm_by_polarisation": {"at 49° from a": 1.43, "at 33° from b": 2.3, "at 40° from c": 3.53}, "birefringence_at_long_wavelengths": 0.884, "birefringence_at_589_nm": 2.105, "abbe_number": null, "onset_of_direct_absorption_at_1_per_μm_eV": 1.56, "onset_above_band_gap_eV": 0.01, "onset_of_direct_absorption_at_10_per_μm_eV": 1.95, "direct_absorption_at_589_nm_per_μm": 27, "efficiency_of_an_ideal_solar_cell_0.5_μm_thick_by_direct_absorption_percent": 29.4}, "structure": {"cell": {"a": 3.982, "b": 5.38, "c": 7.999, "alpha": 75.84, "beta": 83.62, "gamma": 90.52}, "sites": [["Li", "2i", 0.469, 0.3914, 0.1669], ["Sr", "1a", 0, 0, 0], ["Hg", "1b", 0, 0, 0.5], ["F", "2i", 0.1378, 0.8068, 0.3293], ["F", "2i", 0.0638, 0.7124, 0.7967], ["F", "2i", 0.4, 0.229, 0.4233], ["F", "2i", 0.4943, 0.7295, 0.0442]], "relaxed_in": "r²SCAN", "starting_structure": "a calculated one from the Alexandria database"}, "ground_state": {"method": "r²SCAN", "program": "dft", "energy_above_hull_meV_per_atom": 63, "magnetic_order": "none"}, "notes_on_the_results": {"notes": ["Every transition is moved up by 0.97 eV, which makes the least direct gap 1.56 eV, as in HSE06. That is also its band gap, to within 0.02 eV.", "The transition across r²SCAN's least direct gap, at a point near k = (0.28, −0.35, 0.12), is weak: its Kane energy 2|p|²/m is 0.02 eV, as a mean over polarisations. No transition at that point up to 3.0 eV higher has a mean Kane energy of 1 eV.", "Some polarisation reaches 1 per μm at 1.56 eV, and at 2.03 eV all of them do, a spread of 0.47 eV. The first polarisation lies at 41° from a and the last at 55° from a, 88° apart. In between, the strongest absorption falls back to 0.95 per μm, at 1.88 eV.", "Up to 9 eV, the mean ε₂, smoothed by 0.1 eV, has 6 peaks, of which the lowest in energy and the most prominent are 6.6 at 2.1 eV, 1.7 at 3.0 eV, 0.96 at 4.2 eV and 8.2 at 5.6 eV.", "Light of 589 nm lies above the direct gap, so the index there is the real part of a complex one, which we haven't tested and which can change fast with the wavelength. The mean index doesn't rise from 656 nm to 486, where it is 2.60 and 1.16, so it has no Abbe number.", "The mean indices, the absorption, its onsets and the efficiency are from n and k averaged over the three principal polarisations, whose permittivities are the eigenvalues of the complex tensor. The electronic permittivity is the mean of those eigenvalues in the static limit, and so needn't be the mean index squared. At 589 nm the three polarisations have indices of 1.43, 2.18 and 3.63, and coefficients 4πk/λ of 1.7, 23 and 55 per μm. The principal polarisations aren't all linear here, so their indices differ from those of linear ones, which give the birefringence. The onsets that are given for single polarisations are for linear ones, which needn't be these. Where the polarisations differ much, a real film or powder can be far from their mean, depending on its grains' size and orientation.", "Sunlight (AM1.5G) offers 27.5 mA/cm² above the band gap of 1.54 eV, of which a film 500 nm thick on a mirror, with no reflection at its front, absorbs 25.7. With only the radiative loss of a perfect absorber with that gap, a film's efficiency would be 29.4%. That is as uncertain as the absorption near the edge.", "At photon energies where a polarisation has a negative ε₁ and an ε₂ under 0.05, it reflects light and hardly absorbs it, so its k counts as zero in the absorption, the onsets and the efficiency.", "The shift exceeds the gap that it corrects, so the strength of the absorption near the edge is uncertain. If p, d or f levels of Hg form a band edge, spin–orbit coupling mixes them, which can brighten a weak or forbidden transition, though not one that parity forbids, and can shrink the spread between polarisations.", "Spin–orbit coupling, which is left out, widens the least direct gap by 0.07 eV, and may move the onsets by as much.", "The remaining notes are on the crystal's structure and ground state.", "The crystal's relaxation moved far from the starting structure.", "At its size, the gap in r²SCAN is typically 20 to 40% too narrow, by our tests, and can be under half the real one."]}, "run_times": {"this_property": ["HSE06 single point with band energies (12 atoms, 96 k-points, bands at 7 k-points): 37 s on 16 vCPUs (Intel Xeon).", "r²SCAN single point with independent-particle optics (12 atoms, 216 k-points, 108-point k-mesh for the optics, 88 bands, k·p interpolation between the k-points): 13 s on 16 vCPUs (AMD EPYC).", "r²SCAN single point with independent-particle optics (12 atoms, 216 k-points, 1 k-point for the optics, 21 empty bands): 16 s on 16 vCPUs (Intel Xeon).", "Together these used 18 vCPU-minutes."]}}